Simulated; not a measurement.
{"formula": "RbPuF6", "space_group": "R-3", "property": "band gap", "method": {"name": "HSE06, without phonons or spin–orbit coupling", "program": "dft", "known_error": "We have no test on such magnets, and in our tests on four magnetic dioxides of actinides HSE06 missed the measured gap by 0.3 eV on average."}, "notes": ["HSE06's band edges were sought on its k-mesh, at points where the ground state's bands lie at or near their edges, and where its own levels pointed to a narrower gap. So a place that symmetry doesn't fix is usually taken from those bands, and is only rough.", "Spin–orbit coupling, which is left out, splits a partly filled f shell, and may change this gap markedly.", "Coordinates of k are in the reciprocal axes of the conventional cell.", "The remaining notes are on the crystal's structure and ground state.", "A partly filled 5f shell has several states in r²SCAN, and a calculation can end in one that is up to 0.1 eV per atom above the lowest, with another gap and another ranking of the magnetic orders.", "r²SCAN puts the filled 5f levels of plutonium too high and the empty ones too low, so the real gap may be much wider than r²SCAN's, as it was by 1.5 to 2 eV in our tests of three dioxides.", "r²SCAN can choose the wrong magnetic order, or give one to a crystal that really has none."], "caution": "Some of these results are doubtful; see the notes after them.", "structure": {"cell": {"a": 7.728, "c": 7.899}, "sites": [["Rb", "3a", 0, 0, 0], ["Pu", "3b", 0, 0, 0.5], ["F", "18f", 0.0513, 0.233, 0.6587]], "relaxed_in": "r²SCAN", "starting_structure": "a calculated one from the Alexandria database"}, "values": {"band_gap_eV": 3.78, "gap_type": "direct", "valence_top_at": "near k = (0.33, 0.33, 0.5)", "conduction_bottom_at": "near k = (0.33, 0.33, 0.5)", "least_direct_gap_eV": 3.78, "band_gap_with_spin_orbit_eV": null}, "ground_state": {"method": "r²SCAN", "program": "dft", "energy_above_hull_meV_per_atom": 0, "band_gap_eV": 1.62, "band_gap_with_spin_orbit_eV": 1.56, "magnetic_order": "ferromagnetic", "kind_of_order_is_decided_in_this_method": false}, "notes_on_the_results": {"notes": ["Both edges belong to the majority spin.", "The conduction bands are as low at a point near k = (0, 0.33, 0.67), to within 0.01 eV.", "HSE06's state is the lower of two that were found with the d or f orbitals filled differently, by 116 meV per atom.", "HSE06 with spin–orbit coupling isn't set up here for magnets. The change that the coupling makes in r²SCAN would leave a gap of 3.72 eV, but what it does to this partly filled shell there needn't hold in HSE06.", "The remaining notes are on the crystal's structure and ground state.", "The ground state's moments on plutonium are the spins alone, without the orbital moments that spin–orbit coupling brings. The real moments on plutonium, and their order, may be quite different, or they may vanish.", "The magnetic order is undecided, since the lowest states are too close to rank with confidence."]}, "run_times": {"this_property": ["HSE06 single point with band energies, 3 runs (8 atoms, 54 k-points, bands at 2 k-points, spin-polarised): 56 s to 10 min each on 16 vCPUs, summing to 15 min.", "PBEsol+U single point, 4 runs (8 atoms, 3×3×3 k-mesh, spin-polarised): 4 to 12 s each on 4 vCPUs (AMD EPYC), summing to 25 s.", "PBEsol+U search for the lowest filling of the orbitals (8 atoms, 3×3×3 k-mesh, spin-polarised, light settings): 93 s on 4 vCPUs (AMD EPYC).", "HSE06 single point with band energies, with its SCF unconverged, 2 runs (8 atoms, 54 k-points, bands at 2 k-points, spin-polarised): 40 s to 1.8 min each on 16 vCPUs (Intel Xeon).", "Together these used 4.9 vCPU-hours."]}}